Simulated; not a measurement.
{"formula": "Au2AlSn2", "space_group": "Cmc2_1", "property": "Mössbauer parameters", "of": {"nucleus": "119Sn"}, "method": {"name": "r²SCAN", "program": "dft", "known_error": "In our tests its isomer shifts missed 27 measured ones by 0.12 mm/s on average, and its splittings were typically a quarter off, and too large for tin(II)."}, "notes": ["The parameters are for atoms at rest. Velocities are for the γ ray of 23.87 keV. The splitting has the sign of eQVzz, for the excited level's tabulated quadrupole moment Q of −132 mb (Stone, IAEA, INDC(NDS)-0833, 2021). A site's number counts its element's sites in the structure's order.", "The isomer shift is against CaSnO₃ or SnO₂, from the density at the nucleus by a straight line that is fitted to the measured shifts of 27 sites. How well it ranks similar crystals hasn't been tested.", "Spin–orbit coupling is left out, which can move the gradients at and beside Au and Sn. In our tests it moved some heavy elements' by next to nothing, and Bi's in Bi₂Se₃ by over half."], "structure": {"cell": {"a": 4.297, "b": 13.092, "c": 8.512}, "sites": [["Au", "4a", 0, 0.0537, 0], ["Au", "4a", 0, 0.2561, 0.0965], ["Al", "4a", 0, 0.3576, 0.6101], ["Sn", "4a", 0, 0.1228, 0.6909], ["Sn", "4a", 0, 0.4334, 0.916]], "relaxed_in": "r²SCAN", "starting_structure": "a calculated one from the Alexandria database"}, "values": {"sites": {"Sn1": {"isomer_shift_mm_per_s": 2.29, "quadrupole_splitting_mm_per_s": 0.47, "Vzz_1e21_V_per_m2": -5.6, "asymmetry": 0.15, "Vzz_axis": "at 33° to its shortest bond (to Au)"}, "Sn2": {"isomer_shift_mm_per_s": 2.26, "quadrupole_splitting_mm_per_s": 1.07, "Vzz_1e21_V_per_m2": -12.6, "asymmetry": 0.33, "Vzz_axis": "at 55° to its shortest bond (to Au)"}}, "mean_isomer_shift_mm_per_s": 2.27}, "ground_state": {"method": "r²SCAN", "program": "dft", "energy_above_hull_meV_per_atom": 83, "magnetic_order": "none"}, "notes_on_the_results": {"notes": ["By Löwdin's projections, Sn1's valence shell holds 1.62 s and 2.61 p electrons, of which the p orbital along the axis of Vzz holds 0.92 electrons, and the two across it 0.84 each on average; Sn2's valence shell holds 1.52 s and 2.58 p electrons, of which the p orbital along the axis of Vzz holds 0.94 electrons, and the two across it 0.82 each on average. These counts move charge from anions to cations, so they compare only between sites with like neighbours, and to about 0.03 electron. In our tests an imbalance of under 0.2 electron followed the gradient poorly. In a few test crystals an s electron was worth about +3.6 mm/s of shift, and a p electron −0.4."]}, "run_times": {"this_property": ["r²SCAN single point with electric field gradients, 2 runs (10 atoms): 30 s (750 k-points) and 41 s (1,600 k-points) on 16 vCPUs (Intel Xeon).", "r²SCAN single point (10 atoms, 400 k-points): 74 s on 4 vCPUs (Intel Xeon).", "Together these used 24 vCPU-minutes."]}}